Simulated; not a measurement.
{"material": "amorphous La₅₅Si₃₆Ba₉ oxide", "family": "amorphous high-κ oxides", "design": {"base": "La", "second": "Si", "second_percent": 36, "third": "Ba", "third_percent": 9, "fourth": null, "fourth_percent": 0, "nitrogen": 0}, "nominal_atomic_percent": {"Ba": 3.42, "La": 20.87, "O": 62.05, "Si": 13.66}, "method": "The learned potential PET-MAD-S 1.6 cooled 6 melts of about 101 atoms (starting temperature 4000 to 4200 K) at 87 to 92 K/ps, with its pressure corrected to DFT's, to 45% of their starting temperature, and then to 300 K in a few ps. r²SCAN+rVV10 then relaxed each glass's atoms and volume at 0 K. Springs kept the hot anions from pairing. So fast a quench leaves more disorder than a real glass has, and the composition may really crystallise or unmix. VASP then calculated the cells in r²SCAN+rVV10 at one k-point, without spin. A cell counts as relaxed if no force is over 0.15 eV/Å. A learned potential proposes how the ions follow a strain or a field, and directions in which it slides are pinned. That can leave one cell's modulus a fifth too high. The moduli are Voigt's averages, an upper bound. Neighbours are counted within 1.32 times the cation's usual distance to its three nearest anions, and their means are over the cations. The mean bond length averages each kind of bond's median. The formation energy is from the elements' crystals and molecules, whose runs had their own cutoff and k-meshes, with no correction. The electrons' responses are plain r²SCAN's. The spectrum is of independent electrons on a finer mesh, with the empty bands raised by HSE06's shift. Tauc's line is fitted where α is 30,000 to 200,000 per cm, and no gap is given where it ends well below the cells' lowest transitions. The index is at 633 nm, from ε∞ in a finite field, with that spectrum's dispersion.", "check_against_measurements": {"summary": "Against measurements on dense films and bulk glasses of oxides and oxynitrides, this method's mean error, and its root-mean-square error in a change, were: density 1% low and 5% (45 cases); Young's modulus 18% low and 21% (29 cases); index 1% high and 3% (34 cases); dielectric constant κ 3% low and 37% (76 cases); Tauc gap 13% low and 23% (31 cases, and 1 with no value). Over amorphous materials of all sorts, they were 1% high and 2% for 50 bond lengths, and 1% high and 13% for 53 coordination numbers. No formation energy or thermal conductivity was compared.", "properties": {"density": {"bar": "met", "least_change_taken_as_resolved": "12%"}, "Young's modulus": {"bar": "missed, with an error in a change of 21% (23% among films), against a bar of 11% and 64% for predicting no change", "least_change_taken_as_resolved": "26%"}, "refractive index": {"bar": "missed, with an error in a change of 4.1% among films, against a bar of 3.5% and 19% for predicting no change", "least_change_taken_as_resolved": "7%"}, "dielectric constant κ": {"bar": "missed, with an error in a change of 37% (45% among films), against a bar of 15% and 90% for predicting no change", "least_change_taken_as_resolved": "57%"}, "Tauc gap": {"bar": "missed, with an error in a change of 23%, against a bar of 9% and 39% for predicting no change", "least_change_taken_as_resolved": "26%"}, "mean bond length": {"bar": "missed, with an error in a change of 2.7% among films, against a bar of 2% and 22% for predicting no change", "least_change_taken_as_resolved": "4%"}, "mean coordination number": {"bar": "missed, with an error in a change of 13% (15% among films), against a bar of 10% and 69% for predicting no change", "least_change_taken_as_resolved": "17%"}}}, "known_limit": "In the comparison with measurements, five of nine films with much La or Zr had a calculated κ of 1.6 to 1.8 times the measured one, though two of LaLuO₃ had a third too little. So a rise in κ that comes from adding either may not be real.", "density_g_per_cm3": {"mean": 5.131, "standard_error": 0.03, "cells": 6}, "youngs_modulus_gpa": {"mean": 72.36, "standard_error": 1.944, "cells": 6}, "refractive_index": {"mean": 1.869, "standard_error": 0.004, "cells": 4}, "static_dielectric_constant": {"mean": 17.26, "standard_error": 0.759, "cells": 4}, "tauc_gap_ev": {"mean": 5.691, "standard_error": 0.059, "cells": 4}, "mean_coordination": {"mean": 6.07, "standard_error": 0.07, "cells": 6}, "mean_bond_length_angstrom": {"mean": 2.335, "standard_error": 0.007, "cells": 6}, "formation_energy_ev_per_atom": {"mean": -3.489, "standard_error": 0.009, "cells": 6}, "reuss_lower_bound_on_youngs_modulus_gpa": 66.36, "neighbours": {"Ba": {"O": {"number": 7.619, "median_distance_angstrom": 2.805}}, "La": {"O": {"number": 7.175, "median_distance_angstrom": 2.51}}, "O": {"Ba": {"number": 0.426, "median_distance_angstrom": 2.805}, "La": {"number": 2.404, "median_distance_angstrom": 2.51}, "Si": {"number": 0.883, "median_distance_angstrom": 1.634}}, "Si": {"O": {"number": 4.0, "median_distance_angstrom": 1.634}}}, "spectrum": {"note": "Near and below the gap it includes the defect states that so fast a quench leaves.", "photon_energy_ev": [4.7, 5.2, 5.7, 6.2, 6.7, 7.2, 7.7, 8.2, 8.7], "epsilon_2": [0.0, 0.001, 0.048, 0.287, 1.024, 2.188, 2.7, 2.858, 3.078]}, "notes_on_the_results": {"remarks": ["HSE06's highest filled and lowest empty levels at Γ, which may be a defect's, lie 5.42, 5.61, 5.02, 5.21 eV apart in the cells. It puts the six levels on each side of the gap 1.20 eV further apart, on average, than r²SCAN does.", "Tauc's line is fitted to the cells' mean r²SCAN spectrum of independent electrons, raised by that much, where α is 30,000 to 200,000 cm⁻¹. α first reaches 10,000 cm⁻¹ at 5.85 eV and 100,000 cm⁻¹ at 6.55 eV.", "The cells' own indices are 1.877, 1.869, 1.857, 1.874, and those cells' mean density is 5.127 g/cm³."]}, "run_times": ["melt and quench on the learned potential PET-MAD-S 1.6 (with VASP's single points, to correct its pressure), 6 runs (97 to 103 atoms): 4,680 to 7,318 s each on 4 vCPUs (AMD EPYC).", "r²SCAN+rVV10 relaxation in VASP, 6 runs (97 to 103 atoms): 533 to 2,693 s each on 16 vCPUs (AMD EPYC, Intel Xeon).", "r²SCAN response to a field in VASP, 4 runs (97 to 103 atoms): 1,653 to 3,620 s each on 16 vCPUs (AMD EPYC, Intel Xeon).", "r²SCAN+rVV10 force constants in VASP, 4 runs (97 to 103 atoms): 641 to 1,966 s each on 16 vCPUs (AMD EPYC, Intel Xeon).", "r²SCAN+rVV10 elastic constants in VASP, 6 runs (97 to 103 atoms): 1,445 to 2,737 s each on 16 vCPUs (AMD EPYC, Intel Xeon).", "HSE06 levels in VASP, 4 runs (97 to 103 atoms): 301 to 484 s each on 16 vCPUs (AMD EPYC, Intel Xeon).", "r²SCAN optical spectrum in VASP, 4 runs (97 to 103 atoms): 998 to 1,729 s each on 16 vCPUs (AMD EPYC, Intel Xeon)."]}